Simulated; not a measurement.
{"material": "W(110) on NbN(001) (rock salt structure)", "family": "metal films on conducting carbides and nitrides", "design": {"metal": "W(110)", "substrate": "NbN(001)"}, "interface": "W(110) on NbN(001) (rock salt structure)", "metal_structure": "bcc", "model": "A clean film on a clean face, at 0 K. It is strained to a common cell with at least six of its atoms to a layer, and never to a smaller one or a multiple of that, even where the two lattices match, so it usually meets the face at many different sites. The work of adhesion is the work to part them, or twice the metal's surface energy if that is less. The contact angle follows from it by the Young–Dupré equation.", "method": "r²SCAN+rVV10 with PAW at 450 eV, in the DFT code. The learned potential PET-MAD searched for the face's reconstruction and the film's placing, and DFT relaxed the lowest that it found, with the ceramic's lower half held and the film's outer layers rigid. There is no dipole correction. Each material's crystal and surface energy, and an insulator's band edges, were calculated once beforehand, and aren't among this design's timed runs.", "check_against_measurements": {"summary": "The work of adhesion was compared with published wetting, mostly read at second hand (Samsonov 1980, Xiao 1996, Nicholas 1998, Frage 2002, and others). Nearly all is of liquid drops, whose works were divided by 0.78, the median ratio of the liquids' measured tensions to the calculated surface energies. Only six pairs on these crystals were scored, too few for a verdict. Changes between Ag, Cu, Co and Ni on TiN were 0.89 J/m² off, against 1.68 for predicting none. The one change of substrate was 2.7 J/m² off, against a single doubtful angle for Co on ZrN, so the least change is supported only for a change of metal. On TiN and TiC, Ag, Cu, Co and Sn came out 0.5 to 1.2 J/m² too high. Pairs that reacted in the laboratory or were disputed were left out, though some are allowed here, such as Co on TiC. The angle was not scored, and the height is unchecked. Those six are all on the rock salt structure. Two that were found later, Cu on Mo₂C and Ag on Ti₂SnC, were missed by 0.1 and 0.2 J/m². The second was calculated to wet fully, so its value is just twice silver's surface energy. The other structures are unchecked, as are films of Sb, Bi and compounds.", "properties": {"work of adhesion": {"bar": "missed, with an error in a change of 1.30 J/m² where at most 0.45 was allowed, on 4 independent changes where 8 were needed", "least_change_taken_as_resolved": "1.5 J/m²"}}}, "work_of_adhesion_J_per_m2": 3.48, "work_to_part_J_per_m2": 3.48, "work_to_part_before_sides_relax_J_per_m2": 5.54, "work_to_part_by_PET_MAD_J_per_m2": 2.79, "given_back_as_sides_relax_J_per_m2": {"film": 0.5, "ceramic": 1.56}, "contact_angle_degrees": 96, "metal_surface_energy_J_per_m2": 3.91, "ceramic_surface_energy_mean_of_both_faces_J_per_m2": 1.52, "first_layer_above_highest_ceramic_atom_angstrom": 2.13, "first_layer_to_nearest_ceramic_atom": {"W–N": {"least_angstrom": 2.18, "mean_angstrom": 2.9, "film_atoms": 7, "film_atoms_near_the_least": 2, "near_means_within_angstrom": 0.35}, "W–Nb": {"least_angstrom": 2.47, "mean_angstrom": 2.75, "film_atoms": 7, "film_atoms_near_the_least": 5, "near_means_within_angstrom": 0.35}}, "in_the_top_angstrom_of_a_cell_of_the_bare_face": "1 N and 1 Nb", "area_angstrom2": 48.5, "film_principal_strains": [-0.0051, -0.0151], "angle_as_laid_between_film_shortest_in_plane_bond_and_face_shortest_repeat_degrees": 9.5, "k_mesh": [6, 3, 1], "structure_relaxed_by_PET_MAD": {"cell_angstrom": [[3.113, 3.113, 0.0], [-6.227, 9.34, 0.0], [0.0, 0.0, 27.229]], "elements": ["N", "N", "N", "N", "N", "Nb", "Nb", "Nb", "Nb", "Nb", "N", "N", "N", "N", "N", "Nb", "Nb", "Nb", "Nb", "Nb", "N", "N", "N", "N", "N", "Nb", "Nb", "Nb", "Nb", "Nb", "N", "N", "N", "N", "N", "Nb", "Nb", "Nb", "Nb", "Nb", "W", "W", "W", "W", "W", "W", "W", "W", "W", "W", "W", "W", "W", "W", "W", "W", "W", "W", "W", "W", "W", "W", "W", "W", "W", "W", "W", "W"], "positions_angstrom": [[-1.573, 7.791, 5.5], [-4.687, 7.791, 5.5], [1.54, 1.564, 5.5], [1.54, 4.677, 5.5], [-1.574, 4.677, 5.5], [-3.132, 6.233, 5.794], [-3.132, 9.346, 5.794], [3.095, 3.12, 5.794], [-0.018, 3.12, 5.794], [-0.018, 6.233, 5.794], [-3.113, 6.227, 7.846], [-3.114, 9.34, 7.846], [-0.0, 0.0, 7.846], [0.0, 3.114, 7.846], [-0.0, 6.227, 7.846], [-1.557, 7.784, 7.847], [-4.67, 7.784, 7.847], [1.557, 1.557, 7.847], [1.557, 4.67, 7.847], [-1.557, 4.67, 7.847], [-1.523, 7.691, 10.177], [-4.705, 7.851, 10.179], [1.57, 1.51, 10.127], [1.649, 4.742, 10.067], [-1.608, 4.666, 10.127], [-3.216, 6.267, 9.994], [-3.018, 9.288, 9.992], [-0.084, 0.025, 10.042], [0.079, 3.191, 10.07], [0.035, 6.117, 10.038], [-3.151, 6.248, 12.337], [-3.076, 9.3, 12.337], [-6.299, 9.402, 12.137], [0.023, 3.128, 12.134], [0.069, 6.138, 12.136], [-1.508, 7.72, 12.518], [-4.717, 7.828, 12.517], [-4.631, 10.853, 12.559], [1.558, 4.659, 12.782], [-1.592, 4.698, 12.555], [0.175, 12.277, 14.631], [-2.509, 11.849, 14.92], [-2.051, 14.504, 15.097], [-4.663, 14.003, 15.312], [-4.164, 16.613, 15.095], [-6.82, 16.155, 14.919], [-0.168, 9.502, 14.629], [-1.782, 8.003, 17.06], [-1.325, 10.66, 17.062], [-0.858, 13.308, 17.195], [-3.513, 12.85, 17.33], [-3.109, 15.56, 17.371], [-5.819, 15.155, 17.328], [-5.362, 17.811, 17.192], [0.225, 12.221, 19.494], [-2.444, 11.776, 19.494], [-1.999, 14.445, 19.494], [-4.668, 14.0, 19.494], [-4.223, 16.669, 19.494], [-6.892, 16.224, 19.494], [-0.22, 9.552, 19.494], [-1.777, 7.995, 21.729], [-1.332, 10.664, 21.729], [-0.887, 13.333, 21.729], [-3.556, 12.888, 21.729], [-3.111, 15.557, 21.729], [-5.78, 15.112, 21.729], [-5.335, 17.78, 21.729]]}, "structure_relaxed_by_DFT": {"cell_angstrom": [[3.113, 3.113, 0.0], [-6.227, 9.34, 0.0], [0.0, 0.0, 27.229]], "elements": ["N", "N", "N", "N", "N", "Nb", "Nb", "Nb", "Nb", "Nb", "N", "N", "N", "N", "N", "Nb", "Nb", "Nb", "Nb", "Nb", "N", "N", "N", "N", "N", "Nb", "Nb", "Nb", "Nb", "Nb", "N", "N", "N", "N", "N", "Nb", "Nb", "Nb", "Nb", "Nb", "W", "W", "W", "W", "W", "W", "W", "W", "W", "W", "W", "W", "W", "W", "W", "W", "W", "W", "W", "W", "W", "W", "W", "W", "W", "W", "W", "W"], "positions_angstrom": [[-1.573, 7.791, 5.5], [-4.687, 7.791, 5.5], [1.54, 1.564, 5.5], [1.54, 4.677, 5.5], [-1.574, 4.677, 5.5], [-3.132, 6.233, 5.794], [-3.132, 9.346, 5.794], [3.095, 3.12, 5.794], [-0.018, 3.12, 5.794], [-0.018, 6.233, 5.794], [-3.113, 6.227, 7.846], [-3.114, 9.34, 7.846], [0.0, 0.0, 7.846], [0.0, 3.114, 7.846], [0.0, 6.227, 7.846], [-1.557, 7.784, 7.847], [-4.67, 7.784, 7.847], [1.557, 1.557, 7.847], [1.557, 4.67, 7.847], [-1.557, 4.67, 7.847], [-1.59, 7.632, 10.093], [-4.631, 7.964, 10.083], [1.565, 1.544, 10.078], [1.643, 4.712, 10.075], [-1.675, 4.661, 10.081], [-3.32, 6.232, 10.102], [-2.929, 9.381, 10.1], [-0.074, 0.0, 10.014], [0.038, 3.226, 10.048], [-0.002, 6.073, 9.997], [-3.175, 6.282, 12.348], [-3.073, 9.284, 12.346], [-6.312, 9.439, 12.091], [0.012, 3.133, 12.08], [0.067, 6.14, 12.079], [-1.498, 7.711, 12.369], [-4.745, 7.857, 12.349], [-4.627, 10.86, 12.422], [1.559, 4.688, 12.678], [-1.616, 4.716, 12.409], [0.157, 12.286, 14.516], [-2.528, 11.86, 14.803], [-2.059, 14.505, 14.95], [-4.677, 14.007, 15.147], [-4.18, 16.62, 14.945], [-6.826, 16.154, 14.802], [-0.172, 9.501, 14.52], [-1.791, 8.008, 16.921], [-1.334, 10.665, 16.92], [-0.873, 13.316, 17.047], [-3.528, 12.858, 17.165], [-3.12, 15.564, 17.207], [-5.824, 15.155, 17.164], [-5.365, 17.81, 17.046], [0.217, 12.227, 19.338], [-2.452, 11.783, 19.338], [-2.007, 14.451, 19.338], [-4.676, 14.006, 19.338], [-4.231, 16.675, 19.338], [-6.9, 16.23, 19.338], [-0.228, 9.559, 19.338], [-1.785, 8.002, 21.573], [-1.34, 10.671, 21.573], [-0.895, 13.339, 21.573], [-3.564, 12.894, 21.573], [-3.119, 15.563, 21.573], [-5.788, 15.118, 21.573], [-5.343, 17.787, 21.573]]}, "notes_on_the_results": {"warnings": ["The ceramic's top, from which the height is taken, is at its highest Nb, and 0.25 Å above the bare face's. Of the atoms in its outer 1 Å, 5 of 5 Nb have risen by 0.23 to 0.55 Å and 3 of 5 N have sunk by 0.32 to 0.34 Å. The rest have kept their heights within 0.1 Å.", "The ceramic itself would cleave for less than the work of adhesion, at 3.03 J/m²."]}, "run_times": ["search of a film's placings with PET-MAD (68 atoms): 58 s on 16 vCPUs (AMD EPYC).", "r²SCAN+rVV10 relaxation of a slab, 5 runs (28 to 68 atoms): 44 to 422 s each on 16 vCPUs (AMD EPYC)."]}